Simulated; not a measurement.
{"formula": "Zr4C3N", "space_group": "Pm-3m", "property": "Bader charges", "method": {"name": "r²SCAN, with Bader's analysis of the density", "program": "our DFT code", "known_error": "In our tests on over 100 crystals, our DFT code's and VASP's mean charges of an element differed by 0.01 e in the median, and by about 0.3 e at most, in perchlorates, where our DFT code's match a calculation with all the electrons."}, "notes": ["A Bader charge is not an oxidation state: in a salt it's usually smaller, and in an alloy it also counts how the atoms share the space.", "Our own script averages the atoms' charges, and gives any maximum of the density on a bond between two like atoms of a non-metal or metalloid to those atoms.", "Electrons between the atoms, as in an electride, count as an atom's unless the density has a maximum there."], "structure": {"cell": {"a": 4.68}, "sites": [["Zr", "1a", 0, 0, 0], ["Zr", "3c", 0, 0.5, 0.5], ["C", "3d", 0.5, 0, 0], ["N", "1b", 0.5, 0.5, 0.5]], "relaxed_in": "r²SCAN", "starting_structure": "a calculated one from the Alexandria database"}, "values": {"mean_charges_e": {"Zr": 2.02, "C": -2.06, "N": -1.89}, "mean_basin_volumes_Å3": {"Zr": 11.4, "C": 14.5, "N": 13.2}}, "ground_state": {"method": "r²SCAN", "program": "our DFT code", "energy_above_hull_meV_per_atom": 0, "magnetic_order": "none"}, "run_times": {"this_property": ["Our DFT code, r²SCAN single point with Bader charges (8 atoms, 864 k-points): 8 s on 4 vCPUs (AMD EPYC)."]}}